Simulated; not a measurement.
{"formula": "InVO4", "space_group": "Cmcm", "property": "the band gap as a Kohn–Sham gap plus an explicit derivative discontinuity", "method": {"name": "the GLLB-SC potential, starting from the crystal as relaxed in r²SCAN", "program": "GPAW 26.7.0", "run_in": "GLLB-SC", "in_general": "Kuisma and colleagues' potential (2010) models exact exchange, and jumps when an electron is added. It runs self-consistently on the ground state's structure, in any antiferromagnetic order, without spin–orbit coupling. Against measured gaps (Tran and Blaha's list, 2017), at measured cells, ours err by 0.35 eV without bias for 29 common s–p semiconductors. They average 0.8 eV too high for 19 wide-gap insulators, and 0.9 too low for four copper(I) compounds. GPAW gives the levels and the discontinuity, and our own scripts find the band edges. Any check in JDFTx uses pseudopotentials from an atomic solver of our own, since it can't read GPAW's files."}, "structure": {"cell": {"a": 5.745, "b": 8.523, "c": 6.645}, "sites": [["In", "4a", 0, 0, 0], ["V", "4c", 0, 0.3599, 0.25], ["O", "8f", 0, 0.248, 0.0458], ["O", "8g", 0.2431, 0.9752, 0.25]], "relaxed_in": "r²SCAN", "starting_structure": "a measured one from the Crystallography Open Database"}, "values": {"band_gap_in_GLLB-SC_in_eV": 4.99, "excess_of_the_least_direct_gap_over_the_band_gap_in_GLLB-SC_in_eV": 0}, "notes_on_the_results": {"notes": ["Band gap in GLLB-SC, by GPAW, on the structure that r²SCAN gave: 4.99 eV, direct, at the zone-boundary point k = (0, 1, 0). Here k is in the reciprocal axes of the conventional cell.", "The Kohn–Sham levels lie 3.89 eV apart, and the derivative discontinuity raises the empty ones by 1.10 eV.", "Band gap in r²SCAN itself, by our DFT code in the ground state: 3.60 eV, direct, at the zone-boundary point k = (0, 1, 0)."]}, "run_times": {"this_calculation": ["GPAW, GLLB-SC ground state and band-edge search (12 atoms, 60 k-points): 2.2 min on 16 vCPUs (AMD EPYC)."]}}